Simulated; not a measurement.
{"formula": "Ca2BiO2(AsO4)", "space_group": "Cmc2_1", "property": "point defect", "of": {"defect": "interstitial H"}, "method": {"name": "HSE06 supercell at one k-point, with the atoms held where r²SCAN left them after a search in PBEsol, and corrected for its size", "program": "VASP 6.6.1, with our DFT code for the band gap and the permittivities, and pydefect 0.10.1 for the correction", "known_error": "Hydrogen's levels were 0.09 eV from measured ones on average in eight semiconductors, though in wide gaps it came out deep where a shallow state is also seen."}, "notes": ["Charges from +1 to −1 were calculated, in a supercell of 80 atoms whose images lie 10.5 Å apart. There, at one mean-value k-point, away from Γ, VASP relaxed twelve defect structures with PBEsol, and then, with r²SCAN, the best at each charge that the defect held. A relaxation stops, often at its first step in the second functional, once it is predicted to gain under 4 meV more in the first or 8 meV in the second, and that gain is counted. One that runs out of steps may have up to 50 meV left. The size correction (after Kumagai and Oba) uses a static permittivity of 9.8 to 14.9 by axis.", "Only its likeliest places were calculated, so a lower one may have been missed. Only the nearest neighbours are listed, so longer bonds may be left out.", "In such a compound of Bi, HSE06's gap may be too wide as well as too narrow, and the levels' depths err with it.", "The remaining notes are on the crystal's structure and ground state.", "With spin–orbit coupling a gap in r²SCAN is usually too narrow, so it needn't be nearer the real one than the gap without."], "values": {"host_band_gap_eV": 4.53, "stable_charges": [1, -1], "transition_levels": [{"charges": "+1/-1", "above_valence_band_eV": 3.12, "below_conduction_band_eV": 1.41}]}, "structure": {"cell": {"a": 8.872, "b": 11.927, "c": 5.553}, "sites": [["Ca", "8b", 0.1973, 0.1061, 0], ["Bi", "4a", 0, 0.4099, 0.0096], ["As", "4a", 0, 0.1821, 0.4561], ["O", "4a", 0, 0.0522, 0.3276], ["O", "4a", 0, 0.1823, 0.7599], ["O", "8b", 0.1523, 0.4977, 0.7498], ["O", "8b", 0.1566, 0.2447, 0.344]], "relaxed_in": "r²SCAN", "starting_structure": "a measured one from the Crystallography Open Database"}, "ground_state": {"method": "r²SCAN", "program": "our DFT code", "energy_above_hull_meV_per_atom": 0, "magnetic_order": "none"}, "notes_on_the_results": {"notes": ["VASP then ran HSE06 on three of the defect's structures and on the perfect cell, with the atoms held. Those are the states that were stable in r²SCAN or might become so, and the hybrid hasn't tested any other charge. The valence-band top is the perfect cell's highest level, moved by r²SCAN's step from its k-point to the true top, and the gap of 4.5 eV is HSE06's by our DFT code. These values leave out spin–orbit coupling, which narrows the ground state's gap by 0.35 eV.", "As the Fermi level rises through the gap, the defect's charge goes from +1 to −1. (+1/−1) lies 3.12 eV above the valence-band top and 1.41 eV below the conduction-band bottom. It takes more than one electron at once (negative U), and there the charge 0 lies 0.44 eV higher.", "Counting from the valence-band top, the study from r²SCAN's energies, in the same gap, has (+1/−1) at 2.95 eV.", "At a charge of +1, it has 1 O at 0.99 Å. At a charge of −1, it has 1 As at 1.59 Å and 1 Ca at 2.29 Å.", "The remaining notes are on the crystal's structure and ground state.", "Without spin–orbit coupling, a wide gap in r²SCAN of an oxide of Bi is typically within about 10% of the measured edge of absorption."]}, "run_times": {"this_property": ["Our DFT code, r²SCAN single point (20 atoms, 36 k-points): 14 s on 4 vCPUs (AMD EPYC).", "Our DFT code, HSE06 single point with band energies (20 atoms, 36 k-points, bands at 2 k-points): 82 s on 16 vCPUs (AMD EPYC).", "Our DFT code, r²SCAN single point with band energies (20 atoms, 64 k-points, bands at 4 k-points): 23 s on 4 vCPUs (AMD EPYC).", "Our DFT code, r²SCAN DFPT Γ-point phonons, permittivity and Born charges with their ground state (20 atoms, 36 k-points, further k-points of its own for the field's response): 98 s on 4 vCPUs (AMD EPYC 9R45).", "pydefect, finite-size charge corrections, 14 runs: 2 to 3 s each on 4 vCPUs, summing to 30 s.", "Its runs, timed or not, include those on the perfect crystal, and the semilocal search for the defect's structures."]}}